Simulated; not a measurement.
{"formula": "SrPd8Zn4", "space_group": "I4/mmm", "property": "optical response and colour of a metal", "method": {"name": "r²SCAN", "program": "dft", "known_error": "In our tests on 21 metals, its reflectance near 633 nm missed the measured one by 4 percentage points in the median, but by 19 to 28 in copper, TiN and AuAl₂, and in an earlier test by 38 in VN."}, "notes": ["The spectrum is that of independent particles, without local fields or spin–orbit coupling. The free electrons' damping isn't calculated, but taken as 0.1 eV. The transitions between bands are smeared by 0.1 eV, and their lifetimes, which would smooth peaks and dips, are left out.", "A reflectance is a flat surface's at normal incidence, and the colour is that of its mirror reflection in daylight. They and ε are means over polarisations. The film is free-standing and has that mean ε, and the sunlight is AM1.5G. The sphere is far smaller than the wavelength, and a value for a range is a mean over photon energy.", "The lowest plasmon is taken as the first energy at which ε₁ rises through zero with an ε₂ under 2, or under 5 if that zero is sharp."], "structure": {"cell": {"a": 8.837, "c": 5.265}, "sites": [["Sr", "2a", 0, 0, 0], ["Pd", "8i", 0.3455, 0, 0], ["Pd", "8j", 0.2748, 0.5, 0], ["Zn", "8f", 0.25, 0.25, 0.25]], "relaxed_in": "r²SCAN", "starting_structure": "a calculated one from the Alexandria database"}, "values": {"unscreened_plasma_energy_of_free_electrons_eV": 4.43, "least_unscreened_plasma_energy_over_polarisations_eV": 4.34, "polarisation_of_plasmon_and_onset": "none, as they are those of the mean ε", "lowest_plasmon_eV": null, "interband_onset_eV": null, "reflectance_percent": {"450 nm": 52, "550 nm": 54, "633 nm": 58, "650 nm": 58}, "permittivity_at_633_nm": {"ε1": -4.7, "ε2": 18}, "interband_ε2": {"0.5 eV": 63, "0.75 eV": 39, "1 eV": 29, "1.25 eV": 22, "1.5 eV": 22, "2 eV": 17, "3 eV": 11, "5 eV": 4.4}, "plasmonic_quality_−ε1/ε2_at_633_nm": 0.26, "colour_CIELAB": {"L*": 79, "a*": 2, "b*": 3, "C*": 4}, "sunlight_absorbed_by_an_opaque_piece_percent": 39, "daylight_through_a_10_nm_film_percent": 28, "width_of_hyperbolic_range_eV": 0.0, "absorption_of_a_small_sphere_in_water_um2_per_um3": {"400 to 700 nm": 18, "700 to 1350 nm": 6.1}, "mean_interband_ε2_from_800_to_2500_nm": 32}, "ground_state": {"method": "r²SCAN", "program": "dft", "energy_above_hull_meV_per_atom": 46, "magnetic_order": "none"}, "notes_on_the_results": {"notes": ["The free electrons' plasma energy is 4.43 eV (4.3 across c and 4.6 along c). The mean ε₁ first rises through zero at 7.05 eV, but with an ε₂ of 2.2 that is too damped to count as a plasmon. With such a loss a zero counts only if its width is under a fifth of its energy, and this one's width is 5.82 eV. The mean ε has no plasmon up to 24 eV.", "The mean ε₂ of the transitions between bands is already over 1 at 0.3 eV, the lowest energy that is looked at, so no onset is given.", "At 633 nm, depending on the polarisation, it reflects 60% across c and 54% along c, a contrast of 6 points.", "The absorption of a small sphere of it in water has no strong, clear peak between 0.5 and 5 eV, but rises to 110 μm² per μm³ by 5 eV. The sphere's plasmon needs ε₁ near −3.5 and a small ε₂.", "From 1.27 eV to 1.91 eV, ε₁ is negative for one polarisation and positive for another, and that is the widest of several such stretches. But to count as hyperbolic it has to be larger in size than ε₂ in both, and no such range is 0.05 eV wide. Within that stretch it comes nearest at 1.42 eV, where ε is −10 + 25i across c and 3.9 + 16i along c."]}, "run_times": {"this_property": ["r²SCAN single point with independent-particle optics (13 atoms, 320 k-points, 80-point k-mesh for the optics, 209 bands, k·p interpolation between the k-points): 3.7 min on 4 vCPUs (Intel Xeon)."]}}